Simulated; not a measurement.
{"formula": "CuSi2P3", "space_group": "Cc", "property": "point defect", "of": {"defect": "V on Cu's site"}, "method": {"name": "DD-RSH-CAM supercell at one k-point, with the atoms held where r²SCAN left them after a search in PBEsol, and corrected for its size", "program": "Our DFT code for the hybrid's energies, with VASP 6.6.1 for the search and the defect's orbitals, our DFT code for the band gap and the permittivities, our DFT code for the step to the valence-band top, and pydefect 0.10.1 for the correction", "known_error": "Only four levels of V to Ni in semiconductors were checked, which were 0.5 eV from measured ones on average and up to 1.2. Any check of this hybrid's levels against measurement, here or in the notes, used r²SCAN's step from the supercell's highest filled level to the valence-band top. None was repeated with the hybrid's own step, which is used here. That step is calculated in our DFT code. Those checks against measurement, and any on this hybrid's levels in the notes, took its energies from VASP, and weren't repeated with our DFT code's, which are used here."}, "notes": ["Those differ slightly, which adds to the error of any difference between the runs, and can by itself fail a check.", "Charges from +4 to −2 were calculated, in a supercell of 48 atoms whose images lie 9.8 Å apart. There, at one mean-value k-point, away from Γ, VASP relaxed 38 defect structures with PBEsol, and then, with r²SCAN, the best at each charge that the defect held. A relaxation stops, often at its first step in the second functional, once it is predicted to gain under 4 meV more in the first or 8 meV in the second, and that gain is counted. One that runs out of steps may have up to 50 meV left. The size correction (after Kumagai and Oba) uses a static permittivity of 12.4 to 13.1 by axis, from our DFT code's perturbation theory with r²SCAN. That functional gives this crystal a direct gap of only 0.52 eV, so the permittivity is a rough one, from a coarse k-mesh that avoids the points of high symmetry.", "Where V has a partly filled d or f shell, its levels are less sure, since its structures and spins come from semilocal functionals, and a hybrid too can misplace such a shell.", "Only the nearest neighbours are listed, so longer bonds may be left out."], "caution": "Some of these results are doubtful; see the notes after them.", "values": {"host_band_gap_eV": 0.92, "stable_charges": [1, 0], "transition_levels": [{"charges": "+1/0", "above_valence_band_eV": null, "below_conduction_band_eV": null}]}, "structure": {"cell": {"a": 6.383, "b": 11.104, "c": 6.389, "beta": 109.06}, "sites": [["Cu", "4a", 0, 0.0859, 0], ["Si", "4a", 0.0054, 0.249, 0.497], ["Si", "4a", 0.4834, 0.0824, 0.4958], ["P", "4a", 0.1176, 0.0832, 0.3729], ["P", "4a", 0.1245, 0.2526, 0.8769], ["P", "4a", 0.1267, 0.4183, 0.374]], "relaxed_in": "r²SCAN", "starting_structure": "a calculated one from the Alexandria database"}, "ground_state": {"method": "r²SCAN", "program": "our DFT code", "energy_above_hull_meV_per_atom": 0, "magnetic_order": "none"}, "notes_on_the_results": {"notes": ["VASP then ran DD-RSH-CAM on four of the defect's structures and on the perfect cell, with the atoms held. Those are the states that were stable in r²SCAN or might become so, with any other spin that lay lowest in PBEsol but that neither of the two could hold, and the hybrid hasn't tested any other charge. The valence-band top is the perfect cell's highest level, moved by DD-RSH-CAM's own step from its k-point to the true top, and the gap of 0.9 eV is DD-RSH-CAM's by our DFT code. The step from the perfect cell's highest filled level to the valence-band top is 0.08 eV, by two DD-RSH-CAM runs in our DFT code on r²SCAN's structures: the perfect supercell at its one k-point, and the crystal's own cell on a k-mesh. Having only one k-point shifts that level, usually downwards through the exact exchange, and counting the step from it cancels that error. DD-RSH-CAM's share of exact exchange falls from 100% at short range to 8% at long range, which is the inverse of the crystal's electronic permittivity, and is half way between at 0.4 Å. In our tests DD-RSH-CAM gives Cu₂O its measured gap, but makes those of CuCl, CuBr and CuI 0.5 to 0.8 eV too wide. Our DFT code then ran each of VASP's DD-RSH-CAM supercells again, with its own PAW files, starting from VASP's spins, and sought no other spin. The hybrid's energies and forces, the potentials for its size corrections and the perfect cell's levels are all our DFT code's. VASP's runs give only the shapes and heights of the defect's orbitals, which decide whether a state counts, and the atoms' shares of the spin.", "A carrier is widely spread in the hybrid. In so small a cell its exchange with itself and the size correction then make its level too deep, so that isn't settled.", "As the Fermi level rises through the gap, the defect's charge goes from +1 to 0. (+1/0) isn't settled, and came out 0.83 eV above the valence-band top and 0.09 eV below the conduction-band bottom. No negative state was found to be stable in the gap (though the crossing (0/−1) lies only 0.22 eV inside the conduction band).", "Counting from the valence-band top, the study from r²SCAN's energies, in HSE06's gap of 1.0 eV, has (+2/+1) at 0.08 eV; (+1/0) at 0.77 eV. That puts (+2/+1) 0.90 eV and (+1/0) 0.21 eV below HSE06's conduction-band bottom.", "At a charge of +1, with three unpaired electrons and 90% of the atoms' spin on one V, it has 4 P at 2.34 to 2.41 Å, where Cu had 4 P at 2.26 Å. At a charge of 0, with four unpaired electrons and 84% of the atoms' spin on one V, it has 4 P at 2.35 to 2.40 Å, where Cu had 4 P at 2.26 Å.", "At a charge of 0 a carrier has a wide orbital, which in so small a cell gains up to 0.16 eV too much by exchange with itself, so it may be bound that much less.", "The remaining notes are on the crystal's structure and ground state.", "At its size, the gap in r²SCAN is typically 20 to 40% too narrow, by our tests, and can be under half the real one."]}, "run_times": {"this_property": ["Our DFT code, r²SCAN DFPT permittivity and Born charges with their ground state (12 atoms, 192 k-points, further k-points of its own for the field's response): 4.4 min on 16 vCPUs (AMD EPYC).", "Our DFT code, RPA@r²SCAN dielectric matrix at one q-point with its ground state (12 atoms, 3 k-points, 893 empty bands, 150 eV screening cutoff): 22 s on 16 vCPUs (AMD EPYC).", "Our DFT code, DD-RSH-CAM single point (12 atoms, 80 k-points): 1.8 min on 16 vCPUs (AMD EPYC).", "Our DFT code, DD-RSH-CAM's screened stand-in single point with band energies (12 atoms, 80 k-points, bands at 4 k-points): 2.6 min on 16 vCPUs (AMD EPYC).", "Our DFT code, r²SCAN single point (12 atoms, 36 k-points): 8 s on 4 vCPUs (AMD EPYC).", "Our DFT code, HSE06 single point with band energies (12 atoms, 80 k-points, bands at 4 k-points): 1.9 min on 16 vCPUs (AMD EPYC).", "Our DFT code, r²SCAN single point with band energies (12 atoms, 100 k-points, bands at 4 k-points): 13 s on 4 vCPUs (AMD EPYC).", "Our DFT code, r²SCAN DFPT permittivity and Born charges with their ground state (12 atoms, 36 k-points): 66 s on 16 vCPUs (AMD EPYC).", "Our DFT code, r²SCAN DFPT Γ-point phonons with their ground state (12 atoms, 36 k-points): 7.7 min on 16 vCPUs (AMD EPYC).", "pydefect, finite-size charge corrections, 43 runs: 2 to 4 s each on 4 vCPUs, summing to 1.7 min.", "Our DFT code, DD-RSH-CAM single point of the perfect supercell for the step to the valence-band top (48 atoms, 1 k-point): 24 s on 16 vCPUs (Intel Xeon).", "Our DFT code, DD-RSH-CAM single point with band edges for the step to the valence-band top (12 atoms, 100 k-points): 85 s on 16 vCPUs (Intel Xeon).", "Our DFT code, DD-RSH-CAM single point of a supercell, 5 runs (48 atoms, 1 k-point): from 2.0 min to 9.2 min (spin-polarised) on 4 vCPUs (Intel Xeon), summing to 25 min.", "Its runs, timed or not, include those on the perfect crystal, and the semilocal search for the defect's structures."]}}